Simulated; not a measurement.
{"formula": "TlBiTe2", "space_group": "R-3m", "property": "lattice thermal conductivity", "of": {"temperature_K": 600}, "method": {"name": "the phonons' Boltzmann equation with three-phonon, four-phonon and isotope scattering, and wave-like tunnelling between branches, on forces from r²SCAN+rVV10", "program": "The DFT code, phono3py 4.13 and FourPhonon 1.3, with our own scripts for the force constants", "known_error": "In our tests near 300 K, some in PBEsol, crystals that were too anharmonic for this method or had imaginary modes came out at 0.3 to 4 times the measured value."}, "notes": ["Wavevectors q are in the reciprocal axes of the conventional cell.", "The vibrations are calculated without spin–orbit coupling, which can shift them with such heavy atoms.", "The remaining notes are on the crystal's structure and ground state.", "Without spin–orbit coupling, the gap in r²SCAN+rVV10 of a compound of Pb, Bi or Po can be far wider than the real one, as it is in PbTe and Bi₂Te₃.", "With spin–orbit coupling a gap in r²SCAN+rVV10 is usually too narrow, so it needn't be nearer the real one than the gap without."], "caution": "Some of these results are doubtful; see the notes after them.", "values": {"conductivity_W_per_m_K": null}, "structure": {"cell": {"a": 4.522, "c": 23.504}, "sites": [["Tl", "3a", 0, 0, 0], ["Bi", "3b", 0, 0, 0.5], ["Te", "6c", 0, 0, 0.242]], "relaxed_in": "r²SCAN+rVV10", "starting_structure": "a calculated one from the Materials Project"}, "ground_state": {"method": "r²SCAN+rVV10", "program": "dft", "energy_above_hull_meV_per_atom": 0, "magnetic_order": "none"}, "notes_on_the_results": {"notes": ["The conductivity isn't settled, since in displacements as large as thermal motion's at 600 K the cubic forces are 36.4% of the harmonic ones, and we trust force constants of the lattice at rest only up to 30%. The fitted force constants give no imaginary phonon.", "Its phonons' widths are on average 9.7% of their frequencies, where we trust this perturbation theory only up to 8%. Without four-phonon scattering, whose calculated rates are unsure once they are so high, the mean width would be 6.3%. The solution itself came to 0.64 W/(m K), as a mean over directions. That and the figures below may be far off, and count as no values. In our tests, crystals that were too anharmonic mostly came out at 0.4 to 0.9 times their measured conductivities, but CuI at 4 times. The force constants were fitted to the forces in 108 randomly displaced supercells, with Born charges found by perturbation theory with r²SCAN.", "By direction, the solution came to 0.68 W/(m K) in the plane of a and b, and 0.58 along c.", "The heat capacity is 1.19 MJ/(m³ K). In displacements as large as classical thermal motion's, the cubic forces are 36% of the harmonic ones. The strongest bonds set that figure, which says little of a loosely held atom. Over all the modes, most of which carry little heat, the phonons' widths are on average 9.7% of their frequencies, and would be 6.3% without four-phonon scattering. Four-phonon collisions make 26% of the scattering of those that carry the heat.", "Half of the heat is carried by phonons below 27 cm⁻¹, and nine tenths below 83, in a spectrum that reaches 134. Half is carried by free paths of over 4.8 nm, in modes that hold 3.6% of the heat capacity. Half is carried by phonons that are faster than 1.3 km/s, and half by those that live longer than 3.2 ps. These medians follow whichever modes still carry the heat, so more scattering can raise them.", "By frequency, in steps of 20 cm⁻¹ from zero, the shares of the heat are 31, 46, 10, 3, 6 and 5%, with 1% above 120. By branch, counted from the lowest at each wavevector, the first 6 carry 36, 24, 17, 4, 5 and 2%, and the other 6 together 12%.", "These are the 8 modes with the largest shares of the heat on this mesh of 3,969 wavevectors, each with its number of equivalent wavevectors, its frequency, speed and lifetime, and their joint share: branch 1 at q = (0, 1/21, 1/3), ×6, 8 cm⁻¹, 1.5 km/s, 58 ps, 2.1%; branch 3 at q = (1/21, 0, 0), ×6, 12 cm⁻¹, 3.2 km/s, 12 ps, 1.9%; branch 1 at q = (1/21, 0, 1/3), ×6, 7 cm⁻¹, 1.5 km/s, 58 ps, 1.9%; branch 3 at q = (0, 0, 1/3), ×2, 11 cm⁻¹, 2.3 km/s, 42 ps, 1.5%; branch 2 at q = (1/21, 0, 0), ×6, 7 cm⁻¹, 2.1 km/s, 20 ps, 1.4%; branch 1 at q = (1/21, 0, 0), ×6, 7 cm⁻¹, 2.0 km/s, 23 ps, 1.4%; branch 2 at q = (1/21, 1/21, 1/3), ×12, 13 cm⁻¹, 1.9 km/s, 12 ps, 1.1%; branch 3 at q = (0, 1/21, 1/3), ×6, 16 cm⁻¹, 2.5 km/s, 9.5 ps, 0.9%. The modes nearest Γ also stand for the longer waves that the mesh misses, so their shares, and those of the lowest frequencies, depend on the mesh. The four-phonon rates are sampled at random, so the lifetime and share of a mode that is scattered mostly that way can be far off.", "It would be 31% higher without four-phonon scattering, the same with one isotope of each element, and the same by relaxation times, which treat every collision as resisting the flow. Tunnelling between modes gives 25% of it, or 0.16 W/(m K), which is left out of the shares of the heat above. Our own correction for the longest sound waves, which phono3py's mesh samples poorly, gives 4% of the conductivity. In grains of 100 nm, whose walls scatter every phonon, it is 0.59 W/(m K), or 92% as much. That includes 0.16 W/(m K) of tunnelling, which was calculated again with the walls' scattering added to the modes' widths. Of the heat in those grains, tunnelling aside, half is carried below 29 cm⁻¹ and nine tenths below 87, and the lowest three branches carry 74%. With tunnelling, the conductivity within such a grain is 0.63 W/(m K) along a, 0.63 along b and 0.52 along c. Tunnelling isn't calculated again for the mean values without four-phonon scattering and with one isotope of each element, but is held at 0.16 W/(m K).", "By the fitted force constants, the lowest optical mode at Γ is 46 cm⁻¹, moving the atoms mostly perpendicular to c, with 67% of its kinetic energy on Tl and 26% on Bi; and the lowest mode of the waves that double the cell, at q = (0, 1/2, 1), is 26 cm⁻¹, moving the atoms mostly along c, with 50% of its kinetic energy on Tl, 31% on Bi and 20% on Te. Under 40 cm⁻¹ the fit can be off by tens of cm⁻¹, and can hide a weak instability. A mode can be low because its atoms are heavy, so these shares needn't show which atom is held most loosely.", "At 600 K its phonons are strongly damped. Heat then also shifts their frequencies, which is left out, and can change the value by a third or more.", "A separate calculation of its harmonic spectrum, by frozen waves, found no imaginary mode at its own wavevectors."]}, "run_times": {"this_property": ["Drawing of randomly displaced supercells: 1 s on 4 vCPUs (Intel Xeon).", "r²SCAN+rVV10 single point, 112 runs: from 6 s (16 atoms, 3×3×3 k-mesh) to 29 s (32 atoms, 18 k-points) on 16 vCPUs (AMD EPYC), summing to 29 min.", "r²SCAN DFPT permittivity and Born charges with their ground state (4 atoms, 256 k-points, further k-points of its own for the field's response): 40 s on 16 vCPUs (Intel Xeon).", "phono3py and FourPhonon, phonon Boltzmann transport with three-phonon scattering and randomly sampled four-phonon processes, after a fit of force constants to given forces (4 atoms, 3,969 three-phonon q-points): 3.5 min on 16 vCPUs (AMD EPYC).", "Together these used 8.9 vCPU-hours."]}}